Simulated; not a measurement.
{"formula": "NaLiNi(PO4)F", "space_group": "P2_1/c", "property": "band gap and magnetic moments under pressure", "method": {"name": "r²SCAN+U (U = 2.4 eV on Ni), from cells of slightly less and more volume with the shape and atoms relaxed, at 0 K", "program": "dft", "known_error": "In our tests of r²SCAN on nine mostly stiff crystals without moments, the gap's dE/d ln V was on average 1.0 eV from the measured one and its dE/dP 7 meV per GPa, though a soft crystal's error per GPa can be many times that, and those tests say nothing of a magnet's slopes."}, "notes": ["The remaining notes are on the crystal's structure and ground state.", "In our tests on oxides of divalent Mn or Ni, the gap in r²SCAN with a U was mostly too narrow, by up to 1.8 eV.", "r²SCAN+U can choose the wrong magnetic order, or give one to a crystal that really has none."], "caution": "The crystal's structure or ground state is in some doubt; see the notes after the results.", "values": {"gap_slope_with_pressure_meV_per_GPa": 11.2, "gap_slope_with_log_volume_eV": -1.07, "least_direct_gap_slope_with_log_volume_eV": -2.38, "log_moment_slope_with_log_volume": -0.01, "hydrostatic_bulk_modulus_GPa": 95.9}, "structure": {"cell": {"a": 6.782, "b": 11.174, "c": 5.011, "beta": 89.68}, "sites": [["Na", "4e", 0.0123, 0.1658, 0.2466], ["Li", "4e", 0.2386, 0.08, 0.7347], ["Ni", "4e", 0.4799, 0.1722, 0.266], ["P", "4e", 0.2561, 0.5817, 0.7263], ["O", "4e", 0.0433, 0.6244, 0.7633], ["O", "4e", 0.2826, 0.0417, 0.359], ["O", "4e", 0.3043, 0.5731, 0.4239], ["O", "4e", 0.3968, 0.6714, 0.8637], ["F", "4e", 0.29, 0.2118, 0.9622]], "relaxed_in": "r²SCAN+U (U = 2.4 eV on Ni)", "starting_structure": "a measured one from the Crystallography Open Database"}, "ground_state": {"method": "r²SCAN+U", "program": "dft", "energy_above_hull_meV_per_atom": 0, "band_gap_eV": 4.42, "magnetic_order": "ferromagnetic", "kind_of_order_is_decided_in_this_method": false}, "notes_on_the_results": {"notes": ["With 2% less and more volume (steps of 0.02 in ln V), and the shape and atoms relaxed, in the same magnetic order, the pressure changes by +2.00 and −1.83 GPa, which is a bulk modulus of 95.9 GPa. Each 1% of volume changes a by 0.37%, b by 0.29% and c by 0.34%, and the angles too.", "The r²SCAN+U gap changes by +20 meV when squeezed and by −23 meV when stretched, so dE/d ln V is −1.07 eV and dE/dP is 11.2 meV per GPa.", "The least direct gap changes by +46 meV when squeezed and by −49 meV when stretched, so its dE/d ln V is −2.38 eV and its dE/dP is 24.9 meV per GPa.", "The integral of the spin density's size, which is 0.23 μB per atom, changes by +0.02% when squeezed and by −0.02% when stretched, so d ln m/d ln V is −0.01. The net moment doesn't change.", "The remaining notes are on the crystal's structure and ground state.", "The magnetic order is undecided, since the lowest states are too close to rank with confidence.", "The gap depends on the order: in r²SCAN+U and on the same k-points, another state, with opposed spins and no net moment, has a gap that is 0.07 eV wider."]}, "run_times": {"this_property": ["r²SCAN+U relaxation in a fixed cell, 7 runs (36 atoms, 108 k-points, spin-polarised): from 45 s (2 steps) to 96 s (5 steps) on 16 vCPUs (AMD EPYC), summing to 8.8 min.", "r²SCAN+U single point with band energies, 3 runs (36 atoms, 108 k-points, spin-polarised): from 40 s to 43 s (both of those: bands at 37 k-points) on 16 vCPUs (AMD EPYC), summing to 2.0 min.", "Together these used 2.9 vCPU-hours."]}}